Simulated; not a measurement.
{"formula": "K2GePoO6", "space_group": "R3", "property": "refractive index and optical absorption", "method": {"name": "r²SCAN by independent particles, moved to HSE06's gap, without excitons, local fields, phonons or spin–orbit coupling", "program": "dft", "known_error": "In our tests on 54 crystals with direct gaps over 1.2 eV, it missed the refractive index measured below the gap by 3% on average, while Abbe numbers were about a quarter too high, and absorption near the edge was often only half the measured."}, "notes": ["If p, d or f levels of Po form a band edge, spin–orbit coupling mixes them, which can brighten a weak or forbidden transition, though not one that parity forbids, and can shrink the spread between polarisations.", "The onsets share the error of HSE06's gap. In our tests on 31 oxides and halides of Zn, Cd, Ga, In, Ge, Sn or Sb, HSE06's gap was nearly always narrower than the measured one, by 0.55 eV on average.", "The remaining notes are on the crystal's structure and ground state.", "Nearly all the compounds of Po from which the hull is built are copies of like elements' compounds, so a missing competing phase is likelier than usual."], "caution": "The crystal's structure or ground state is in some doubt; see the notes after the results.", "structure": {"cell": {"a": 5.344, "c": 18.341}, "sites": [["K", "3a", 0, 0, 0], ["K", "3a", 0, 0, 0.2837], ["Ge", "3a", 0, 0, 0.4783], ["Po", "3a", 0, 0, 0.806], ["O", "9b", 0.0139, 0.4074, 0.2041], ["O", "9b", 0.0238, 0.6171, 0.0803]], "relaxed_in": "r²SCAN", "starting_structure": "a guess, made by putting other elements into another crystal's structure, with its cell estimated from like compounds, by learned potentials and a fit to DFT's volumes"}, "values": {"refractive_index_at_long_wavelengths": 1.91, "electronic_permittivity": 3.63, "refractive_index_at_589_nm": 1.99, "refractive_index_at_589_nm_by_polarisation": {"across c": 2.04, "along c": 1.87}, "birefringence_at_long_wavelengths": 0.131, "birefringence_at_589_nm": 0.175, "abbe_number": 13, "onset_of_direct_absorption_at_1_per_μm_eV": 3.19, "onset_above_band_gap_eV": 0.28, "onset_of_direct_absorption_at_10_per_μm_eV": 3.54, "direct_absorption_at_589_nm_per_μm": 0, "efficiency_of_an_ideal_solar_cell_0.5_μm_thick_by_direct_absorption_percent": 3.0}, "ground_state": {"method": "r²SCAN", "program": "dft", "energy_above_hull_meV_per_atom": 42, "magnetic_order": "none"}, "notes_on_the_results": {"notes": ["Every transition is moved up by 0.93 eV, which makes the least direct gap 3.03 eV, as in HSE06. The band gap in HSE06 is 2.91 eV, and without phonons nothing is absorbed between the two.", "The transition across r²SCAN's least direct gap, at Γ, is weak: its Kane energy 2|p|²/m is 0.08 eV, as a mean over polarisations (0.12 across c and 0.00 along c). That is summed over the 2 transitions within about 0.03 eV of the lowest. The first transition at that point whose mean Kane energy is 1 eV or more lies 0.40 eV higher.", "Some polarisation reaches 1 per μm at 3.14 eV, and at 3.50 eV all of them do, a spread of 0.36 eV. By axis, it is first reached at 3.14 eV across c and 3.50 eV along c.", "Up to 10 eV, the mean ε₂, smoothed by 0.1 eV, has 6 peaks, of which the lowest in energy and the most prominent are 3.8 at 4.1 eV, 3.8 at 7.7 eV, 5.4 at 8.5 eV and 4.5 at 9.5 eV.", "Sunlight (AM1.5G) offers 2.4 mA/cm² above the band gap of 2.91 eV, of which a film 500 nm thick on a mirror, with no reflection at its front, absorbs 1.2 by direct transitions. With only the radiative loss of a perfect absorber with that gap, a film's efficiency would be 3.0%.", "The remaining notes are on the crystal's structure and ground state.", "Spin–orbit coupling narrows the gap in r²SCAN little, if at all. In our tests on such compounds of Pb, Bi or Po, that gap was typically 20 to 30% narrower than HSE06's, which may itself be too wide."]}, "run_times": {"this_property": ["HSE06 single point with band energies (10 atoms, 81 k-points, bands at 5 k-points): 46 s on 16 vCPUs (Intel Xeon).", "r²SCAN single point with independent-particle optics, 2 runs (10 atoms, 128 k-points): 17 s (1 k-point for the optics, 16 empty bands) and 8.1 min (33 empty bands, k·p interpolation between the k-points) on 4 vCPUs (Intel Xeon).", "Together these used 46 vCPU-minutes."]}}